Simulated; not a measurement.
{"formula": "K2NpSnO6", "space_group": "Fm-3m", "property": "magnetic ground state among collinear orders", "method": {"name": "r²SCAN+U (U = 1 eV on Np)", "program": "dft", "known_error": "Our tests don't give its error for the magnetic order of a compound of Np or Pu, and it can choose the wrong order, or give one to a crystal that really has none."}, "notes": ["The moments are spins alone, and a site's is that within a sphere whose radius is about 0.4 of its atom's shortest bond.", "The values with spin–orbit coupling rest on a further run, with no atom moved and the spins started along c. All the others leave it out. A small change in an actinide's spin doesn't show that the coupling matters little.", "The moments on neptunium are the spins alone, without the orbital moment, which opposes the spin and is usually as large or larger. The real moments on neptunium, and their order, may be quite different, or they may vanish.", "With spin–orbit coupling a gap in r²SCAN+U is usually too narrow, so it needn't be nearer the real one than the gap without."], "caution": "Some of these results are doubtful; see the notes after them.", "structure": {"cell": {"a": 8.266}, "sites": [["K", "8c", 0.25, 0.25, 0.25], ["Np", "4a", 0, 0, 0], ["Sn", "4b", 0.5, 0.5, 0.5], ["O", "24e", 0.2497, 0, 0]], "relaxed_in": "r²SCAN+U (U = 1 eV on Np)", "starting_structure": "a calculated one from the Alexandria database"}, "values": {"magnetic_order": "antiferromagnetic", "kind_of_order_is_decided_in_this_method": true, "net_moment_μB_per_formula_unit": 0.0, "site_moments_μB": {"Np": [1.03, -1.03], "O": [0.03, -0.03]}, "with_spin_orbit": {"sizes_of_spin_moments_μB": {"Np": 0.96}}, "without_it_on_the_same_k_points": {"sizes_of_spin_moments_μB": {"Np": 1.03}}, "list_of_orders": [{"order": "the ground state's order (spins opposed in 2/3 of the Np–Np pairs at 5.84 Å)", "energy_meV_per_magnetic_atom": -4.9}, {"order": "spins opposed in half of the Np–Np pairs at 5.84 Å", "energy_meV_per_magnetic_atom": -3.5}, {"order": "parallel spins", "energy_meV_per_magnetic_atom": 0}, {"order": "no moments", "energy_meV_per_magnetic_atom": 926}]}, "ground_state": {"method": "r²SCAN+U", "program": "dft", "energy_above_hull_meV_per_atom": 20}, "notes_on_the_results": {"notes": ["By their coarse meshes of k-points, the list's energies can be several meV off.", "Spins are opposed in 2/3 of the Np–Np pairs at 5.84 Å and in none at 8.27 Å. The spins form alternating (100) layers, 4.1 Å apart.", "This is the lowest state found from four collinear starts. The list's distances and energies, per Np, are from rougher runs with fewer k-points, on the structure relaxed from parallel spins. With the full k-points, and relaxed only where that promised a gain, this state lies 4.8 meV per Np below parallel spins. Relaxing this order promised next to no gain, so its structure is the one to which the parallel start relaxed. In the list, the state at +926 is a metal.", "The electrons with a U may settle in several states, and this is the lowest that a search found in this cell."]}}